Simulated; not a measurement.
{"formula": "WSi2", "space_group": "I4/mmm", "property": "relaxed structure and ground state", "method": {"name": "revPBE+D3", "program": "dft", "in_general": "The crystal is relaxed with density functional theory in a plane-wave PAW code, using revPBE+D3, with spin. That is revPBE, a GGA functional, with the D3(BJ) correction for dispersion forces. DFT starts from a learned potential's guess (PET-MAD or PET-OMat) where that lies near the starting structure, and from the starting structure too where the guess goes far. A few collinear magnetic orders are tried wherever a moment survives, and the relaxation keeps the starting symmetry unless such an order lowers it. All this is at 0 K, for perfectly ordered crystals, without zero-point energy, spin–orbit coupling or a Hubbard U."}, "structure": {"cell": {"a": 3.171, "c": 7.759}, "sites": [["W", "2a", 0, 0, 0], ["Si", "4e", 0, 0, 0.3338]], "relaxed_in": "revPBE+D3", "starting_structure": "a measured one from the Crystallography Open Database", "before_relaxation": {"space_group": "I4/mmm", "cell": {"a": 3.214, "c": 7.83}, "sites": [["W", "2a", 0, 0, 0], ["Si", "4e", 0, 0, 0.3347]]}}, "values": {"volume_Å3_per_atom": 13.0, "density_g_per_cm3": 10.22, "formation_energy_eV_per_atom": -0.582, "band_gap_eV": 0.0, "magnetic_order": "none"}, "measured": ["Measured at an unlisted temperature: a = 3.214 Å and c = 7.830 Å (Materials Research Society Symposia Proceedings 646 N4.3.1, 2001; COD 1532195). The relaxed volume is 3.5% smaller. In the measured cell, the relaxed fractional coordinates put every atom within 0.01 Å of its measured place."], "notes_on_the_results": {"notes": ["Relaxed WSi₂: space group I4/mmm, 3 atoms in the primitive cell, 13.00 Å³ per atom, 10.22 g/cm³", "Neighbours: W has 10 Si at 2.59 Å and 4 W at 3.17 Å. Si has 5 Si (1 at 2.58 and 4 at 2.59 Å) and 5 W at 2.59 Å.", "Formation energy: −0.582 eV per atom, from bcc W (space group Im-3m) and Si (space group Fd-3m).", "Magnetism: no moments. No lower state came from starting with parallel spins.", "Band gap (revPBE+D3): none, so it is a metal. Its electrons could fill whole bands, but these overlap the next by at least 1.40 eV. The density of states at the Fermi level, averaged over about 0.1 eV, is 0.07 per eV per atom."]}, "run_times": {"this_calculation": ["revPBE+D3 single point, 4 runs (3 atoms): from 1 s (864 k-points, light settings) to 4 s (864 k-points, spin-polarised, light settings) on 4 vCPUs (AMD EPYC), summing to 10 s.", "revPBE+D3 relaxation, 2 runs (3 atoms): 4 s (972 k-points, 6 steps) and 10 s (5,400 k-points, 4 steps) on 4 vCPUs (AMD EPYC).", "revPBE+D3 single point with band energies (3 atoms, 1,125 k-points, bands at 460 k-points): 3 s on 4 vCPUs (AMD EPYC).", "s-dftd3, D3 dispersion energies at several volumes (3 atoms): 1 s on 4 vCPUs (AMD EPYC).", "Together these used 1.9 vCPU-minutes."]}}